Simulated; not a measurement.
{"formula": "YCo2B2", "space_group": "I4/mmm", "property": "phonon spectrum", "method": {"name": "harmonic phonons by finite displacements in r²SCAN", "program": "The DFT code for the forces and phonopy 4.13 for the interpolation, with our own scripts for the force constants and sums", "known_error": "In our tests on crystals that r²SCAN makes metals without moments, the entropy at 298 K was typically 2% from the measured one and at worst 13% too low (13 crystals), the highest optical frequency at Γ, without any longitudinal shift, typically 4% and at worst 14% (14), and the zone's boundary wasn't tested."}, "notes": ["The force constants are from frozen waves at 13 distinct wavevectors, on a superlattice that is at least 14 Å across.", "The electrons are smeared by 0.15 eV, which weakens any anomaly that comes from the Fermi surface.", "The sums over the modes are given whether or not the crystal survives to each temperature, and leave out anharmonicity, thermal expansion and the electrons' part.", "The k-points can move a metal's low modes far: in our tests a denser mesh raised one by half in one metal, and made a large imaginary one real in another.", "An instability that the Fermi surface causes between the calculated wavevectors could be missed, as could a weak one to a uniform strain.", "The Debye temperature is that of a Debye spectrum with the same mean frequency, and can lie far from the usual one, which rests on the sound waves.", "The dispersion's lines are in the reciprocal axes of the conventional cell, and run from Γ up to the wave that doubles the primitive cell. A point with * is interpolated, which is least sure for the lowest branches, and can make a real mode imaginary.", "Wavevectors q are in the reciprocal axes of the conventional cell."], "caution": "The crystal's structure or ground state is in some doubt; see the notes after the results.", "structure": {"cell": {"a": 3.531, "c": 9.425}, "sites": [["Y", "2a", 0, 0, 0], ["Co", "4d", 0, 0.5, 0.25], ["B", "4e", 0, 0, 0.3451]], "relaxed_in": "r²SCAN", "starting_structure": "a calculated one from the Materials Project"}, "values": {"has_imaginary_modes": false, "highest_frequency_cm-1": 639, "optical_frequencies_at_gamma_cm-1": [160, 160, 211, 247, 342, 342, 499, 529, 567, 567, 606, 606], "frequencies_at_zone_boundary_cm-1": {"q = (0, 0, 1)": [116, 116, 122, 122, 152, 179, 247, 338, 338, 476, 526, 585, 585, 591, 591], "q = (1/2, 0, 1/2)": [117, 152, 164, 188, 201, 251, 259, 307, 307, 439, 494, 585, 590, 607, 615], "q = (1/2, 1/2, 0)": [147, 175, 179, 226, 231, 248, 252, 265, 294, 468, 505, 578, 591, 637, 639]}, "dispersion_cm-1": {"(ζ, 0, 0)": {"ζ = 0": [0, 0, 0, 160, 160, 211, 247, 342, 342, 499, 529, 567, 567, 606, 606], "ζ = 1/4*": [90, 95, 142, 182, 199, 199, 246, 317, 341, 445, 517, 575, 595, 600, 611], "ζ = 1/2": [118, 154, 156, 191, 202, 253, 257, 306, 309, 445, 494, 585, 590, 607, 617], "ζ = 3/4*": [115, 121, 160, 172, 175, 213, 244, 313, 340, 464, 488, 585, 591, 599, 611], "ζ = 1": [116, 116, 122, 122, 152, 179, 247, 338, 338, 476, 526, 585, 585, 591, 591]}, "(ζ, ζ, 0)": {"ζ = 0": [0, 0, 0, 160, 160, 211, 247, 342, 342, 499, 529, 567, 567, 606, 606], "ζ = 1/8*": [64, 75, 108, 166, 186, 202, 243, 335, 338, 465, 522, 567, 589, 605, 607], "ζ = 1/4": [125, 137, 150, 182, 186, 239, 239, 315, 328, 440, 509, 568, 602, 614, 614], "ζ = 3/8*": [148, 167, 171, 206, 213, 242, 260, 278, 309, 457, 503, 574, 595, 629, 630], "ζ = 1/2": [147, 175, 179, 226, 231, 248, 252, 265, 294, 468, 505, 578, 591, 637, 639]}, "(0, 0, ζ)": {"ζ = 0": [0, 0, 0, 160, 160, 211, 247, 342, 342, 499, 529, 567, 567, 606, 606], "ζ = 1/4*": [35, 35, 49, 157, 157, 208, 247, 341, 341, 490, 531, 569, 569, 604, 604], "ζ = 1/2": [67, 67, 95, 149, 149, 200, 248, 340, 340, 476, 532, 573, 573, 601, 601], "ζ = 3/4*": [96, 96, 133, 137, 137, 189, 248, 338, 338, 473, 529, 580, 580, 596, 596], "ζ = 1": [116, 116, 122, 122, 152, 179, 247, 338, 338, 476, 526, 585, 585, 591, 591]}}, "density_of_states": {"bin_width_cm-1": 40, "percent_of_modes": [0, 1, 4, 12, 12, 9, 9, 8, 5, 0, 1, 6, 6, 0, 14, 13]}, "mean_frequency_cm-1": 351, "mean_frequency_by_element_cm-1": {"Y": 152, "Co": 274, "B": 528}, "debye_temperature_of_the_mean_frequency_K": 673, "widest_gap_cm-1": 90, "branch_groups": [{"branches": 9, "range_cm-1": [0, 343], "kinetic_energy_percent": {"Co": 59, "Y": 33}}, {"branches": 2, "range_cm-1": [433, 532], "kinetic_energy_percent": {"B": 79, "Co": 21}}, {"branches": 4, "range_cm-1": [567, 639], "kinetic_energy_percent": {"B": 94}}], "zero_point_energy_meV_per_atom": 65.3, "vibrational_free_energy_meV_per_atom": {"50 K": 65, "100 K": 64, "200 K": 56, "298 K": 40, "600 K": -45, "1000 K": -213}, "vibrational_entropy_J_per_K_mol_atoms": {"50 K": 0.8, "100 K": 4.1, "200 K": 12.0, "298 K": 19.0, "600 K": 34.0, "1000 K": 46.2}, "isochoric_heat_capacity_J_per_K_mol_atoms": {"50 K": 2.3, "100 K": 7.8, "200 K": 15.3, "298 K": 19.3, "600 K": 23.2, "1000 K": 24.3}, "isochoric_specific_heat_at_298_K_J_per_g_K": 0.422, "mean_on_site_force_constant_N_per_m": {"Y": 127, "Co": 300, "B": 187}, "rms_displacement_along_one_axis_at_298_K_Å": {"Y": 0.066, "Co": 0.055, "B": 0.072}, "rms_displacement_along_one_axis_at_0_K_Å": {"Y": 0.036, "Co": 0.035, "B": 0.058}, "rms_displacement_by_axis_at_298_K_Å": {"Y": {"c": 0.065, "perpendicular to c": 0.067}, "Co": {"c": 0.064, "perpendicular to c": 0.05}, "B": {"c": 0.085, "perpendicular to c": 0.065}}}, "ground_state": {"method": "r²SCAN", "program": "dft", "energy_above_hull_meV_per_atom": 0, "magnetic_order": "none"}, "notes_on_the_results": {"notes": ["The zone's boundary is listed only where a wave doubles the cell. The softest mode there has 88% of its kinetic energy on Co and 12% on B, and moves the atoms mostly perpendicular to c. Co moves furthest.", "The remaining notes are on the crystal's structure and ground state.", "Learned potentials relaxed some other structures of this formula and put them higher, and DFT didn't calculate them, so one may still be lower."]}, "run_times": {"this_property": ["r²SCAN single point (5 atoms, 2,048 k-points): 9 s on 4 vCPUs (Intel Xeon).", "r²SCAN single point, 53 runs: from 12 s (5 atoms, 2,048 k-points) to 2.8 min (20 atoms, 512 k-points) on 16 vCPUs, summing to 72 min.", "phonopy, phonon spectrum and thermal properties from given force constants (5 atoms): 2 s on 4 vCPUs (AMD EPYC).", "phonopy, phonon density of states from given force constants (5 atoms): 2 s on 4 vCPUs (AMD EPYC).", "phonopy, phonon dispersion from given force constants (5 atoms): 2 s on 4 vCPUs (AMD EPYC).", "Together these used 19 vCPU-hours."]}}